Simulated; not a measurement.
{"formula": "Rb2CdPuS4", "space_group": "P2/m", "property": "band gap", "method": {"name": "HSE06, without phonons or spin–orbit coupling", "program": "dft", "known_error": "We have no test on such magnets, and in our tests on four magnetic dioxides of actinides HSE06 missed the measured gap by 0.3 eV on average."}, "notes": ["The least direct gap is taken within one spin.", "Spin–orbit coupling, which is left out, splits a partly filled f shell, and may change this gap markedly.", "Coordinates of k are in the reciprocal axes of the conventional cell.", "The remaining notes are on the crystal's structure and ground state.", "A partly filled 5f shell has several states in r²SCAN, and a calculation can end in one that is up to 0.1 eV per atom above the lowest, with another gap and another ranking of the magnetic orders.", "r²SCAN puts the filled 5f levels of plutonium too high and the empty ones too low, so the real gap may be much wider than r²SCAN's.", "r²SCAN+rVV10 can choose the wrong magnetic order, or give one to a crystal that really has none."], "caution": "The crystal's structure or ground state is in some doubt; see the notes after the results.", "structure": {"cell": {"a": 6.853, "b": 4.077, "c": 7.982, "beta": 108}, "sites": [["Rb", "1a", 0, 0, 0], ["Rb", "1e", 0.5, 0.5, 0], ["Cd", "1f", 0, 0.5, 0.5], ["Pu", "1g", 0.5, 0, 0.5], ["S", "2m", 0.2366, 0, 0.6896], ["S", "2n", 0.2789, 0.5, 0.3044]], "relaxed_in": "r²SCAN+rVV10", "starting_structure": "a calculated one from the Alexandria database"}, "values": {"band_gap_eV": 1.37, "gap_type": "indirect", "valence_top_at": "zone-boundary point k = (0.5, 0, 0)", "conduction_bottom_at": "zone-boundary point k = (0, 0.5, 0.5)", "least_direct_gap_eV": 1.42, "least_direct_gap_at": "zone-boundary point k = (0, 0.5, 0.5)", "band_gap_with_spin_orbit_eV": null}, "ground_state": {"method": "r²SCAN+rVV10", "program": "dft", "energy_above_hull_meV_per_atom": 26, "band_gap_eV": 0.58, "band_gap_with_spin_orbit_eV": 0.5, "magnetic_order": "ferromagnetic", "kind_of_order_is_decided_in_this_method": false}, "notes_on_the_results": {"notes": ["Both edges belong to the majority spin.", "HSE06 with spin–orbit coupling isn't set up here for magnets. The change that the coupling makes in r²SCAN+rVV10 would leave a gap of 1.29 eV, but what it does to this partly filled shell there needn't hold in HSE06.", "The remaining notes are on the crystal's structure and ground state.", "The ground state's moments on plutonium are the spins alone, without the orbital moments that spin–orbit coupling brings. The real moments on plutonium, and their order, may be quite different, or they may vanish.", "The magnetic order is undecided, since the lowest states are too close to rank with confidence."]}, "run_times": {"this_property": ["HSE06 single point with band energies, 2 runs (8 atoms, 45 k-points, bands at 10 k-points, spin-polarised): 4.5 to 5.0 min each on 16 vCPUs (Intel Xeon).", "PBEsol+U single point, 2 runs (8 atoms, 12 k-points, spin-polarised): 8 to 14 s each on 4 vCPUs (Intel Xeon).", "PBEsol+U search for the lowest filling of the orbitals (8 atoms, 12 k-points, spin-polarised, light settings): 91 s on 4 vCPUs (Intel Xeon).", "Together these used 2.7 vCPU-hours."]}}